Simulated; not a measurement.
{"formula": "Cs3Rb2I5", "space_group": "C2/m", "property": "band gap", "method": {"name": "HSE06, without phonons or spin–orbit coupling, but for the values that name the coupling", "program": "dft"}, "notes": ["The change that spin–orbit coupling makes to the gap is from HSE06 made self-consistent with it."], "structure": {"cell": {"a": 17.621, "b": 5.316, "c": 13.07, "beta": 119.62}, "sites": [["Cs", "2a", 0, 0, 0], ["Cs", "4i", 0.206, 0, 0.7975], ["Rb", "4i", 0.4019, 0, 0.5952], ["I", "2c", 0, 0, 0.5], ["I", "4i", 0.1959, 0, 0.3132], ["I", "4i", 0.4031, 0, 0.1102]], "relaxed_in": "r²SCAN+rVV10", "starting_structure": "a calculated one from the Alexandria database"}, "values": {"band_gap_eV": 4.94, "gap_type": "direct", "valence_top_at": "Γ", "conduction_bottom_at": "Γ", "least_direct_gap_eV": 4.94, "band_gap_with_spin_orbit_eV": 4.6, "least_direct_gap_with_spin_orbit_eV": 4.6}, "ground_state": {"method": "r²SCAN+rVV10", "program": "dft", "energy_above_hull_meV_per_atom": 28, "band_gap_eV": 4.41, "band_gap_with_spin_orbit_eV": 4.1, "magnetic_order": "none"}, "notes_on_the_results": {"on_the_method": {"known_error": "In our tests on ten ionic halides to which it gave 4 to 6 eV, HSE06 was 1.1 to 2.6 eV narrower than the measured band gap."}}, "run_times": {"this_property": ["HSE06 single point with band energies (10 atoms, 16 k-points, bands at 4 k-points): 27 s on 16 vCPUs (Intel Xeon).", "HSE06 single point (10 atoms, 10 k-points): 15 s on 16 vCPUs (Intel Xeon).", "HSE06+SOC single point (10 atoms, 10 k-points): 77 s on 16 vCPUs (Intel Xeon).", "Together these used 32 vCPU-minutes."]}}